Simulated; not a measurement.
{"formula": "Gd2YNi3Al3", "space_group": "Amm2", "property": "Bader charges", "method": {"name": "r²SCAN, with Bader's analysis of the density", "program": "our DFT code", "known_error": "In our tests on over 100 crystals, our DFT code's and VASP's mean charges of an element differed by 0.01 e in the median, and by about 0.3 e at most, in perchlorates, where our DFT code's match a calculation with all the electrons."}, "notes": ["Sites are numbered by element in the order of the structure's list, and are given only where an element's atoms differ by 0.05 e or more.", "A Bader charge is not an oxidation state: in a salt it's usually smaller, and in an alloy it also counts how the atoms share the space.", "Our own script averages the atoms' charges, and gives any maximum of the density on a bond between two like atoms of a non-metal or metalloid to those atoms.", "Electrons between the atoms, as in an electride, count as an atom's unless the density has a maximum there.", "The remaining notes are on the crystal's structure and ground state.", "r²SCAN can choose the wrong magnetic order in a metal."], "structure": {"cell": {"a": 3.983, "b": 11.979, "c": 6.864}, "sites": [["Gd", "4d", 0, 0.2085, 0], ["Y", "2a", 0, 0, 0.3745], ["Ni", "2a", 0, 0, 0.7925], ["Ni", "4e", 0.5, 0.1675, 0.2915], ["Al", "2b", 0.5, 0, 0.0235], ["Al", "4e", 0.5, 0.1148, 0.6741]], "relaxed_in": "r²SCAN", "starting_structure": "a calculated one from the Open Quantum Materials Database"}, "values": {"mean_charges_e": {"Gd": 1.32, "Y": 1.55, "Ni": -1.96, "Al": 0.56}, "charges_of_unlike_sites_e": {"Ni1": -2.69, "Ni2": -1.59}, "mean_basin_volumes_Å3": {"Gd": 17.8, "Y": 15.5, "Ni": 23.0, "Al": 14.5}}, "ground_state": {"method": "r²SCAN", "program": "our DFT code", "energy_above_hull_meV_per_atom": 6, "magnetic_order": "antiferromagnetic"}, "run_times": {"this_property": ["Our DFT code, r²SCAN single point with Bader charges (18 atoms, 300 k-points, spin-polarised): 82 s on 16 vCPUs (Intel Xeon)."]}}